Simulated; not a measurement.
{"formula": "Ac2N2Se", "space_group": "C2/c", "property": "orbital make-up of the electronic states", "method": {"name": "r²SCAN, with Löwdin's projections of the states", "program": "our DFT code", "known_error": "In our tests on 61 crystals, our DFT code and VASP agreed within 0.05 eV on a centre and 1 point on a share nine times in ten, but another choice of orbitals often changes a share by 10 to 60% of itself, and typically moves a centre by 0.1 eV, or by 0.3 for an early metal's d and 0.7 for a metal's p."}, "notes": ["Our DFT code projects the states on free atoms' orbitals, made orthogonal by Löwdin's method, and our own script averages over energy, so counts and shares are approximate.", "A shell's centre is the mean energy of the middle 80% of its filled states, over all its element's atoms, and its marks are the means around their 10% and 90% points. Its count includes its share of the bonds, so a formally empty shell has one too.", "What a shell has below the lowest energy that is counted, as in the 2s bands of N, O and F, is left out, so its count can be short.", "Energies are from the valence-band top, and states are counted down to −12 eV. A shell may have gaps between its marks, so its centre is a mean and needn't be a level. Weight in a distant band can pull a mark far out, and the centre too.", "The shares of the highest filled and the lowest empty state are means over any states that are degenerate with them. Those within 0.3 eV can differ, since a flatter band nearby can outweigh that state.", "The rest of the states lies in shells that aren't named, such as most elements' outer s, or in no orbital, as between the atoms. Most metals' empty p shells aren't projected on, so their neighbours' counts and shares take in part of that weight.", "The d shell of Ac is wide enough to take in part of the neighbours' states, so its weight in the filled states can be too high.", "The f shell of Ac is empty in the free atom, so its count is mixed in from other states, and its weight in the filled states depends much on the projection.", "r²SCAN puts the empty f levels of Ac too low, so their share of the lowest empty states can be too high.", "These states are calculated without spin–orbit coupling, which would split Se 4p."], "values": {"filled_shells": {"Ac 6d": {"electrons_per_atom": 1.5, "centre_eV": -3.34, "lower_mark_eV": -6.8, "upper_mark_eV": -1.2}, "Ac 5f": {"electrons_per_atom": 0.4, "centre_eV": -2.85, "lower_mark_eV": -7.4, "upper_mark_eV": -0.6}, "N 2p": {"electrons_per_atom": 3.5, "centre_eV": -4.13, "lower_mark_eV": -5.9, "upper_mark_eV": -0.8}, "Se 4p": {"electrons_per_atom": 4.5, "centre_eV": -3.19, "lower_mark_eV": -4.1, "upper_mark_eV": -2.4}}, "shares_within_0.3_eV_of_the_valence_band_top_percent": {"N 2p": 75, "Ac 5f": 16, "Ac 6d": 5, "Se 4p": 1, "the rest": 3}, "shares_within_0.3_eV_of_the_conduction_band_bottom_percent": {"Ac 6d": 64, "Ac 5f": 21, "N 2p": 7, "Se 4p": 1, "the rest": 7}, "shares_of_the_highest_filled_state_percent": {"N 2p": 80, "Ac 5f": 16, "Se 4p": 2, "the rest": 2}, "shares_of_the_lowest_empty_state_percent": {"Ac 6d": 67, "Ac 5f": 21, "N 2p": 5, "the rest": 7}}, "structure": {"cell": {"a": 14.716, "b": 4.397, "c": 6.964, "beta": 100.77}, "sites": [["Ac", "8f", 0.1469, 0.2141, 0.1486], ["N", "8f", 0.2228, 0.3665, 0.5293], ["Se", "4e", 0, 0.7193, 0.25]], "relaxed_in": "r²SCAN", "starting_structure": "a calculated one from the Open Quantum Materials Database"}, "ground_state": {"method": "r²SCAN", "program": "our DFT code", "energy_above_hull_meV_per_atom": 0, "magnetic_order": "none"}, "notes_on_the_results": {"notes": ["The remaining notes are on the crystal's structure and ground state.", "At its size, the gap in r²SCAN is typically 20 to 40% too narrow, by our tests, and can be under half the real one."]}, "run_times": {"this_property": ["Our DFT code, r²SCAN single point with density of states (10 atoms, 245 k-points, 1,352-point k-mesh for the density of states): 84 s on 16 vCPUs (Intel Xeon)."]}}